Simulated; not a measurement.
{"fragment": "Ta(CH3)2(NH)Cl2", "formula": "TaC2H7NCl2", "face": "ε-TaN(10-11)", "about": "Part of a network of reactions for the thermal atomic layer deposition of TaN on itself. The slab was cut from the crystal at rev-vdW-DF2's lattice (a = 5.210, c = 2.913 Å), and is 9.2 Å thick, with its lowest 58% of atoms held and N outermost. In rev-vdW-DF2 it had the lowest surface energy of 12 endings with the film's own formula, of 4 low-index faces that aren't polar, each in its smallest cell. In rev-vdW-DF2's tests of this slab with Cl, CO and an adatom, a finer k-mesh than the energies' moved an energy of adsorption by up to 0.02 eV (0.7%), a wider cell (where the site was the same) by 0.006 eV (0.3%), and more held layers by 0.03 eV (1.1%), where the percentages are of those energies' mean size. Vibrations are taken on a rigid slab, so by the reduced mass the stretch of a bond to one of its N, other than H's, can be a quarter or more too low. The film is taken to be this form of the crystal, though it may grow in another, or be amorphous.", "method": "Plane-wave PAW DFT. rev-vdW-DF2 made the structures and vibrations, from starts that learned potentials proposed, and r²SCAN+rVV10, optB88-vdW and RPBE are single points on those structures. optB88-vdW is close kin to rev-vdW-DF2, so their agreement shows little, and RPBE has no dispersion, so it binds large fragments too weakly. A star marks what is adsorbed. Each fragment is alone in its cell on a clean face, where a film that grows is crowded and rough. Energies are electronic, with no zero-point energy unless they say so. The slab is Ta48N48, with its lowest 56 atoms held, in a cell of 1.12 nm² by 27.5 Å, with a dipole correction. Its k-mesh is 2×2 shifted for structures and 3×3 shifted for energies, which are extrapolated from a Gaussian smearing of 0.2 eV. Each energy had a search for lower electronic states. rev-vdW-DF2's also tested for a magnet, and the other methods have spin only where it found one. Free molecules and solids were relaxed in rev-vdW-DF2 too, in cells and meshes of their own, and each method has one cutoff for them and the slab. Atoms count as bonded within 1.22 times the sum of their covalent radii plus 0.1 Å, and hollows of different stacking aren't told apart. Wavenumbers are with the slab held still, so by the reduced mass the stretch of a bond to one of its atoms is too low, by up to about half where that atom is much the lighter.", "search": "The learned potential PET-MAD relaxed 112 starts, which were made by docking it at random sites. It then tried 96 changes to the lowest. Another learned potential relaxed 144 more starts. DFT relaxed 6 of the proposed structures. Its state came from none of those searches' starts, but from a second search or a saddle's descent.", "known_errors": ["Against 9 binding energies of H, O and small molecules on Ru, Rh and Ir, derived from measurements, the mean absolute error was 0.33 eV (29% of the mean size) in rev-vdW-DF2, 0.49 (43%) in r²SCAN+rVV10, 0.33 (29%) in optB88-vdW and 0.29 (25%) in RPBE. In rev-vdW-DF2, all of them were too strong. RPBE's error is mostly that of NH₃ and two alkanes, which it binds too weakly or not at all. In rev-vdW-DF2, 7 differences between them of over 0.2 eV (0.61 on average) were 25% off, and 100% had the right sign. So rev-vdW-DF2 missed our pass mark (0.2 eV and 25%, with differences under 50% off and 85% right in sign). Trends between faces are barely tested. No measured case had a halogen, a precursor or a large ligand, or was on Mo or a compound.", "In all 26 whole reactions that were checked against tabulated enthalpies (of metal halides, carbonyls and RuO₄), all four methods put the way from the gaseous precursor to the film too far uphill, by a mean 1.6 to 1.9 eV a molecule (47% to 57% of the mean size). Their spread doesn't show this error, and how it's shared among the steps is unknown.", "A random 75 early fragments were searched again, about three times as hard and from another seed. In rev-vdW-DF2 that found a state over 0.1 eV lower (3% of a mean formation energy) in 6 of them, by at most 0.8 eV. The larger ones among them had had about 50 to 65 starts on PET-MAD, where later ones have 112."], "first_starts_that_became_something_else_on_PET-MAD": {"Ta(CH3)2(NH)Cl* + Cl*": 41, "Ta(CH3)2(NH)* + 2 Cl*": 20, "Ta(CH3)(NH)Cl* + CH3* + Cl*": 11, "Ta(CH3)(NH)Cl2* + CH3*": 7, "others": 3}, "formation_energy_eV": {"reaction": "Ta(solid) + 2 CH4(g) + 2 HCl(g) + NH3(g) → Ta(CH3)2(NH)Cl2* + 3 H2(g)", "rev-vdW-DF2": -4.53, "r²SCAN+rVV10": -5.06, "optB88-vdW": -4.89, "RPBE": -2.37, "range": "2.69 eV, 64% of their mean size (0.53 eV without RPBE)", "signs": "agree"}, "in_rev-vdW-DF2": {"bonded": "Ta to 1 N and 2 Ta; Cl to 1 Ta (×2); N to 2 Ta", "bonds_to_the_slab_Å": {"Ta1–N(s)": [2.1], "Ta1–Ta(s)": [3.02, 3.06], "Cl10–Ta(s)": [2.47], "Cl11–Ta(s)": [2.52], "N12–Ta(s)": [2.13, 2.23]}, "own_bonds_Å": {"Ta1–C2": 2.2, "Ta1–C6": 2.2, "Ta1–Cl10": 2.51, "Ta1–Cl11": 2.59, "Ta1–N12": 2.03}, "bader_charge_e": -1.03, "bader_charges_e": {"Ta1": 2.17, "C2": -0.42, "C6": -0.4, "Cl10": -0.61, "Cl11": -0.61, "N12": -1.42}, "work_function_eV": {"clean": 4.28, "with_it": 4.59}, "d_band_centre_of_the_bonded_atoms_when_clean_eV": 0.9, "largest_move_of_a_slab_atom_Å": 0.16, "wavenumbers_cm-1": "64 73 94 120 128 140 160 163 201 224 233 237 263 281 291 377 414 445 476 560 569 658 673 687 768 946 1128 1163 1346 1367 1382 1399 2808 2895 2936 2976 2992 3012 3242", "structure_Å": "Ta1 0.00 0.00 1.67; C2 -0.29 0.05 3.85; H3 -0.12 1.10 4.15; H4 0.43 -0.56 4.41; H5 -1.30 -0.22 4.18; C6 2.07 0.29 2.34; H7 2.21 1.06 3.12; H8 2.76 0.49 1.50; H9 2.38 -0.68 2.79; Cl10 -1.22 -2.18 1.89; Cl11 -2.43 0.89 1.71; N12 0.13 1.76 0.66; H13 0.97 2.17 1.10; Ta(s) 0.53 0.65 -1.23; Ta(s) -0.75 -1.99 -0.53; N(s) 0.99 -1.01 0.12; Ta(s) -2.95 0.60 -0.74; Ta(s) -0.76 3.31 -0.50"}, "doubts": ["Some of these results are doubtful; see the notes after them."], "notes_on_the_results": {"doubts": ["In DFT 5 of its 6 starts didn't stay whole, and the lowest of those became Ta(CH3)2(NH)Cl* + Cl*, so this minimum may be a high and short-lived one, whose energy is no guide to how strongly the face binds it."]}, "run_times": ["a search for a fragment's poses with the learned potential PET-MAD (109 atoms): 1,064 s on 16 vCPUs (Intel Xeon).", "relaxations with a learned potential, and not DFT (109 atoms): 39 s on one shared H100.", "rev-vdW-DF2 relaxation of a slab, 7 runs (96 to 109 atoms): 72 to 1,033 s each on 16 vCPUs (AMD EPYC, Intel Xeon).", "rev-vdW-DF2 single point on a slab, with a search for lower electronic states, 3 runs (96 to 109 atoms): 88 to 2,542 s each on 16 vCPUs (AMD EPYC, Intel Xeon).", "r²SCAN+rVV10 single point on a slab, with a search for lower electronic states, 2 runs (96 to 109 atoms): 280 to 495 s each on 16 vCPUs (AMD EPYC, Intel Xeon).", "optB88-vdW single point on a slab, with a search for lower electronic states, 2 runs (96 to 109 atoms): 127 to 421 s each on 16 vCPUs (Intel Xeon).", "RPBE single point on a slab, with a search for lower electronic states, 2 runs (96 to 109 atoms): 103 to 309 s each on 16 vCPUs (Intel Xeon).", "rev-vdW-DF2 force constants of an adsorbate by finite differences in the DFT code, 3 runs (109 atoms): 985 to 2,766 s each on 16 vCPUs (AMD EPYC, Intel Xeon)."]}